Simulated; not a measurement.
{"formula": "Tl2ReI4Cl2", "space_group": "C2/m", "property": "relaxed structure and formation energy", "method": {"name": "r²SCAN+rVV10", "program": "our DFT code", "known_error": "On layered crystals in our tests, it missed measured formation enthalpies by 0.08 eV per atom and volumes by 1.9% on average. Its competing phases and elements may have used any of our builds. Put on one zero, their energies agreed within 0.13 meV per atom in nine of ten, but about one magnetic run in fifty ended in another state."}, "notes": ["The values with spin–orbit coupling rest on a further run, with no atom moved and the spins started along c. All the others leave it out. In our tests on six compounds, our DFT code and VASP differed by 0.01 eV per atom on average in the coupling's effect on the formation energy.", "The hull is built from a list of measured and predicted phases of these elements, in the same method. Most of those were relaxed by a learned potential and then loosely by DFT, which in a few left the potential's cell as it was.", "In our tests the cohesive energies of 22 transition metals missed by 0.4 eV per atom on average, and a compound carries its elements' errors in proportion.", "Without spin–orbit coupling, which lowers free atoms of Tl, Pb, Bi and Po, the cohesive energy is too high.", "The formation energy is relative to hcp Tl, hcp Re, solid I₂ and Cl₂ molecules.", "Our list of phases has no other structure of this formula, so none was compared.", "Its gap is called direct or indirect in the zone of the magnetic cell, which is twice as large as the crystal's primitive cell and folds its bands.", "Without a U, the gap in r²SCAN+rVV10 of a compound with moments on an open d shell can be several times too narrow.", "With spin–orbit coupling a gap in r²SCAN+rVV10 is usually too narrow, so it needn't be nearer the real one than the gap without.", "The magnetic orders were compared without spin–orbit coupling, which is strong on Re, and can change which is lowest.", "r²SCAN+rVV10 can choose the wrong magnetic order, or give one to a crystal that really has none."], "values": {"formation_energy_eV_per_atom": -0.608, "energy_above_hull_meV_per_atom": 28, "cohesive_energy_eV_per_atom": 2.96, "band_gap_eV": 1.21, "gap_is_direct": false, "least_direct_gap_eV": 1.34, "density_g_per_cm3": 6.47, "volume_Å3_per_atom": 33.44, "magnetic_order": "antiferromagnetic", "kind_of_order_is_decided_in_this_method": true, "net_moment_μB_per_formula_unit": 0.0, "formation_energy_with_spin_orbit_eV_per_atom": -0.556, "band_gap_with_spin_orbit_eV": 1.1, "dimensions_of_bonding": 2, "is_polar": false, "nearest_neighbours_Å": {"Re–Cl": 2.34, "Re–I": 2.73, "Tl–Cl": 3.18}, "neighbours": {"Tl": "1 Cl at 3.18 Å and 6 I (2 at 3.50, 2 at 3.68 and 2 at 3.75 Å) [2 more I at 4.01 Å]", "Re": "2 Cl at 2.34 Å (180° apart) and 4 I at 2.73 Å [ReCl₂I₄ octahedron]", "I": "1 Re at 2.73 Å and 3 Tl (1 at 3.50, 1 at 3.68 and 1 at 3.75 Å)", "Cl": "1 Re at 2.34 Å and 1 Tl at 3.18 Å (Re–Cl–Tl 101°)"}, "lowest_mixture_of_other_formulas": [{"formula": "Tl2ReI6", "space_group": "P2_1/c", "share_of_atoms": 0.667, "formation_energy_eV_per_atom": -0.375, "structure_is_from": "our own calculations"}, {"formula": "Tl2ReCl6", "space_group": "Fm-3m", "share_of_atoms": 0.333, "formation_energy_eV_per_atom": -1.159, "structure_is_from": "Alexandria"}], "energy_above_that_mixture_meV_per_atom": 28}, "structure": {"cell": {"a": 12.47, "b": 7.812, "c": 6.295, "beta": 101.03}, "sites": [["Tl", "4i", 0.3497, 0, 0.1736], ["Re", "2a", 0, 0, 0], ["I", "8j", 0.1102, 0.2464, 0.2623], ["Cl", "4i", 0.1394, 0, 0.7977]], "relaxed_in": "r²SCAN+rVV10", "before_relaxation": {"source": "a calculated one from the Alexandria database", "space_group": "C2/m", "cell": {"a": 12.777, "b": 8.061, "c": 6.889, "beta": 101.61}, "sites": [["Tl", "4i", 0.3468, 0, 0.1404], ["Re", "2a", 0, 0, 0], ["I", "8j", 0.1106, 0.2404, 0.2411], ["Cl", "4i", 0.1331, 0, 0.8071]]}}, "notes_on_the_results": {"notes": ["DFT reaches this structure both by itself and after a learned potential has taken the relaxation's first steps. No distortion of lower symmetry was looked for, except any that an order of spins or orbitals brings, so the crystal may be unstable against one.", "Through its 6 I and 1 Cl, Tl shares faces with 1 Tl and 1 Re, edges with 2 Tl and 2 Re, and corners with 4 Tl. Through its 4 I and 2 Cl, Re shares faces with 2 Tl, and edges with 4 Tl.", "The strongest bonds, judged by their lengths, form layers, and the shortest contact between those is I–Cl at 3.84 Å."]}, "run_times": {"relaxation_and_ground_state": ["The learned potential PET-MAD, first guess at the structure, which DFT may not use (9 atoms): 11 s on 4 vCPUs (Intel Xeon).", "Our DFT code, r²SCAN+rVV10 single point, 4 runs (9 atoms): from 17 s (72 k-points, light settings) to 29 s (64 k-points, spin-polarised, light settings) on 4 vCPUs (Intel Xeon), summing to 90 s.", "Our DFT code, r²SCAN+rVV10 single point, 13 runs (spin-polarised): from 6 s (18 atoms, 45 k-points, light settings) to 20 s (18 atoms, 32 k-points, light settings) on 16 vCPUs, summing to 2.7 min.", "Our DFT code, r²SCAN+rVV10 relaxation, 6 runs (spin-polarised): from 6 s (9 atoms, 24 k-points, 6 steps) to 32 s (9 atoms, 72 k-points, 8 steps) on 16 vCPUs, summing to 85 s.", "Our DFT code, r²SCAN+rVV10 single point with band energies, 3 runs (18 atoms, spin-polarised): from 14 s (12 k-points, bands at 10 k-points) to 79 s (72 k-points, bands at 46 k-points) on 16 vCPUs, summing to 1.9 min.", "Our DFT code, r²SCAN+rVV10+SOC single point with band energies, 2 runs (18 atoms, 12 k-points): 33 s (bands at 10 k-points) and 65 s (with a search for the band edges over many further k-points) on 16 vCPUs (Intel Xeon).", "Together these used 2.2 vCPU-hours."]}}